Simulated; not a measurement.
{"property": "capture of carriers at a defect's level", "host": "β-Si₃N₄", "formula": "Si3N4", "space_group": "P6_3/m", "defect": "As on a site of Si", "symbol": "As_Si", "level": "(+1/0)", "series": ["Capture at the levels of As_Si in β-Si₃N₄", "Capture at the (+1/0) level of As_Si in β-Si₃N₄, alone and with a neighbouring defect", "Capture at the (+1/0) level of defects on a site of Si in β-Si₃N₄", "Capture at the (+1/0) level of As on a cation's site, in several hosts"], "method": "Every value is calculated by DFT, and not measured, in our plane-wave PAW DFT code. Each is under its method's name: the screened hybrid HSE06; DD-r²SCAN, which is r²SCAN with a share of 1/ε∞ = 0.248 of unscreened exact exchange; the middle-range hybrid HISS; or plain r²SCAN, whose gap is too narrow. The cell has 168 sites, on r²SCAN's lattice, with one mean-value k-point and smooth cutoffs centred on 480 eV (HSE06 and HISS) and 510 eV (DD-r²SCAN and r²SCAN). Each charge's start came from a search of many sites, shapes and spins in r²SCAN and HSE06. HSE06 relaxed those starts. To find two states that a downhill path joins, one charge's structure is then given the other charge and relaxed. Each method relaxed both states at those spins, and followed each along the line through the minima, with closed shells kept unpolarised. Lower electronic states were searched for at both minima's structures, and not at the other points. The points take a looser SCF tolerance than the default, which moved a test's energy by under 0.2 meV. Where the carrier leaves its orbital on the defect, the difference of the two curves is extended as a straight line. Levels have Kumagai and Oba's correction (Phys. Rev. B 89, 195205), and count from that method's own band edges. The ions beyond the cell are added, as a second vibration that a point charge displaces, to the relaxation energies, Huang–Rhys factors, light, barriers and cross-sections. Cross-sections follow Alkauskas, Yan and Van de Walle (Phys. Rev. B 90, 075202), on each method's anharmonic curves. All take HSE06's electron–phonon coupling with the bands within 26 meV of the edge, uncorrected for the cell's charge, and a point charge's Sommerfeld factor at HSE06's harmonic mean mass. That analysis is by our own code. There is no spin–orbit coupling, dispersion term, vibrational entropy or narrowing of the gap by vibrations.", "lab_check": {"result": "This kind missed most of the marks that were set before it was compared with measurements. Only its levels passed. The figures are HSE06's, mostly for Si, Ge and GaN, and no gate oxide or silicon nitride was checked.", "levels": "Passed in HSE06 and DD-r²SCAN, and missed in the other two. 55 of 57 were found, and missed by 0.13 eV on average (10% of the gap), and by up to 0.67. DD-r²SCAN's missed by 0.13, HISS's by 0.18 and r²SCAN's by 0.28. Differences within a host missed by 0.14 eV, which is 90% of their mean size, though those over 0.2 eV had the right sign in 93% of pairs. The only three in oxides (Ga₂O₃ and ZnO) were all about 0.4 eV too shallow (34 to 71% of their depth). HSE06's gaps of GaN and AlN are 8% too narrow, and the other hybrids' 5 to 16% too wide. Oxides' gaps may be further off.", "relaxation_energies": "Missed. 20 were too large by 0.17 eV on average (53% of the measured mean), as an offset and not a factor, and the other hybrids' were larger still. In GaN about 0.07 eV of that comes from how the measured ones are defined. Changes within a host were good to 28%, and those over 0.1 eV had the right sign in 96% of pairs. Ten phonon energies were 37% too low, largely as they leave out the ions beyond the cell.", "light": "Missed. All 16 energies were too low, by 0.45 eV on average (17%; DD-r²SCAN's missed by 12% and HISS's by 11%) and by up to 1.3 in ZnO, though changes over 0.2 eV within a host all had the right sign. Ten widths in GaN were within 11% on average, but their order was unreliable.", "cross_sections": "Missed badly. 30 of 44 got a value. The 16 that release under three times their relaxation energy were off by a median factor of 10, and by up to 10⁵. The other 14 were off by a median factor of about 6,000, and by up to 10¹⁰ or more, nearly all too low, as were all 7 at attractive centres.", "barriers": "Missed. The cross-sections' own had a value for only 11, which missed by 0.02 eV on average, or as much as their size. Of the 16 classical barriers on the curves, 8 were under 0.1 eV, and the rest were 0.12 to 2.3 eV. So a high barrier or a small cross-section here doesn't show that the real capture is slow."}, "known_error": "A random sample, of 69 levels of 25 defects, was repeated in HSE06 in a cell about twice as large, at one k-point. In gaps over 2 eV the levels moved by 0.3% of the gap on average, the relaxation energies by 1.5% of their mean and the barriers by 5% of theirs. In narrower gaps those were 1.3%, 7% and 27%, the last mostly in a few cases. Cross-sections typically moved under twofold, but at worst by over 10⁵ (in Ge). By the later, fuller set of those repeats, about one in nine distances between the minima, and one in seven Huang–Rhys factors, moved by 10% or more. Searching 26 crossings in all coordinates changed their barriers by about 20% of their mean, and lowered 5 by over 0.1 eV. In a small cell, VASP's HSE06 repeated 172 sums of the two relaxation energies to 0.3% of their mean in the wider gaps, and to 0.5% in the narrower. In one more it ended in another electronic state, and was 55% higher. A barrier that rests on an extended curve is rough. Searching 47 defects again, with three times the random moves, found a state that was over 0.1 eV lower at 5 of their 154 stable charges (3%), all in oxides.", "definitions": "Q is the mass-weighted distance along the straight line from the higher charge's minimum (x = 0) to the lower's (x = 1). A charge's relaxation energy is its energy at the other's structure above its own minimum. Its phonon energy is from the cell's curvature along Q about that minimum, and its Huang–Rhys factor counts the phonons in its relaxation. A barrier on the curves is the least classical energy at which the two states meet, with the carrier at its band's edge. Tunnelling or a crossing off the line can make a real activation energy far lower, and a repulsive centre's field adds to it. Marcus's is (released − λ)²/4λ, for the mean relaxation energy λ, where the two are within twofold. A capture is inverted if it releases more than the final charge's relaxation energy. Light's energies are vertical ones, between the level and that band's edge. They're given where they lie in the gap and both charges keep the carrier on the defect, and don't show that it glows. A width is at half height, for a Gaussian. It takes one vibration along the line for all those in the cell, and so is narrower than they would give wherever soft and stiff ones both take part. A cross-section is for direct capture by many phonons alone, into one final structure, and is the coefficient over √(3kT/m), with the density-of-states mass. It leaves out capture through excited or hydrogen-like states, other vibrations, Auger capture and light, so a real one can be far larger. The carrier is taken to be in its band, though many oxides trap holes by themselves. A host's atom between the sites, with an empty site beside it, has sometimes just swung aside by about 1 Å, with its bonds whole. A small v is a vacancy.", "notes_with_values_in_HSE06_unless_they_name_another_method": ["Some of these results are doubtful; see the notes after them."], "band_gap_eV": {"HSE06": 5.77, "DD-r²SCAN": 6.95, "HISS": 6.62, "r²SCAN": 4.99}, "level_above_valence_band_eV": {"HSE06": 3.66, "DD-r²SCAN": 4.23, "HISS": 4.34, "r²SCAN": 2.9}, "distance_between_the_minima_u½Å": {"HSE06": 2.08, "DD-r²SCAN": 2.1, "HISS": 2.1, "r²SCAN": 2.03}, "longest_move_of_an_atom_Å": {"HSE06": 0.23, "DD-r²SCAN": 0.23, "HISS": 0.23, "r²SCAN": 0.23}, "part_of_each_relaxation_energy_from_ions_beyond_the_cell_eV": 0.21, "states": [{"charge": 1, "net_spin_μB": 0, "structure_in_HSE06": "One As lies on a 4-fold site of Si, with 4 N at 1.77 Å.", "relaxation_energy_eV": {"HSE06": 1.6, "DD-r²SCAN": 1.71, "HISS": 1.77, "r²SCAN": 1.53}, "phonon_energy_meV": {"HSE06": 55, "DD-r²SCAN": 57, "HISS": 58, "r²SCAN": 56}, "Huang_Rhys_factor": {"HSE06": 27.0, "DD-r²SCAN": 28.0, "HISS": 29.0, "r²SCAN": 25.0}}, {"charge": 0, "net_spin_μB": 1, "structure_in_HSE06": "One As lies on a 4-fold site of Si, with 4 N at 1.84 to 1.93 Å.", "relaxation_energy_eV": {"HSE06": 1.39, "DD-r²SCAN": 1.56, "HISS": 1.57, "r²SCAN": 1.36}, "phonon_energy_meV": {"HSE06": 51, "DD-r²SCAN": 53, "HISS": 54, "r²SCAN": 51}, "Huang_Rhys_factor": {"HSE06": 25.0, "DD-r²SCAN": 27.0, "HISS": 27.0, "r²SCAN": 24.0}}], "electron_capture": {"reaction": "As_Si(+1) + e⁻ → As_Si(0)", "centre": "attractive", "energy_released_eV": {"HSE06": 2.1, "DD-r²SCAN": 2.72, "HISS": 2.29, "r²SCAN": 2.09}, "barrier_rests_on_an_extended_curve_in": "DD-r²SCAN", "barrier_on_the_curves_eV": {"DD-r²SCAN": "0.4 to 0.6, by where the extension begins"}, "Marcus's_barrier_eV": {"HSE06": 0.06, "DD-r²SCAN": 0.18, "HISS": 0.06, "r²SCAN": 0.07}, "emitted_light_eV": {"HSE06": 0.72, "DD-r²SCAN": 1.16, "HISS": 0.72, "r²SCAN": 0.73}, "its_width_at_0_K_eV": {"DD-r²SCAN": 0.62, "r²SCAN": 0.58}, "absorbed_light_that_frees_the_carrier_eV": {"HSE06": 3.7, "DD-r²SCAN": 4.43, "HISS": 4.06, "r²SCAN": 3.62}, "doubts_on_the_cross_section": "With the coupling at As_Si(+1) instead, HSE06 gives 9.3e-17 cm². An attractive centre often captures much faster through its hydrogen-like states.", "direct_multiphonon_cross_section_at_300_K_cm²": {"HSE06": 4.5e-15, "HISS": 5e-15, "r²SCAN": 4e-15}, "its_range_among_the_hybrids_in_decades": 0.0, "in_HSE06": {"coupling_eV_per_u½Å": 0.033, "coupling_taken_at": "As_Si(0)", "Sommerfeld_factor_at_300_K": 14.0, "coefficient_at_300_K_cm³_per_s": 6.2e-08, "cross_section_cm²": {"150 K": 7.3e-15, "450 K": 4.1e-15}, "its_activation_energy_near_300_K_eV": -0.01}}, "hole_capture": {"reaction": "As_Si(0) + h⁺ → As_Si(+1)", "centre": "neutral", "energy_released_eV": {"HSE06": 3.66, "DD-r²SCAN": 4.23, "HISS": 4.34, "r²SCAN": 2.9}, "Marcus's_barrier_eV": {"HSE06": 0.79, "DD-r²SCAN": 1.03, "HISS": 1.07, "r²SCAN": 0.36}, "emitted_light_eV": {"HSE06": 2.06, "DD-r²SCAN": 2.52, "HISS": 2.57, "r²SCAN": 1.37}, "its_width_at_0_K_eV": {"HSE06": 0.71, "DD-r²SCAN": 0.73, "HISS": 0.75, "r²SCAN": 0.68}, "absorbed_light_that_frees_the_carrier_eV": {"HSE06": 5.05, "DD-r²SCAN": 5.79, "HISS": 5.91, "r²SCAN": 4.26}, "direct_multiphonon_cross_section_at_300_K_cm²": {"HSE06": 1.2e-21, "DD-r²SCAN": 4.7e-24, "HISS": 4.7e-24, "r²SCAN": 2e-18}, "its_range_among_the_hybrids_in_decades": 2.4, "in_HSE06": {"coupling_eV_per_u½Å": 0.021, "coupling_taken_at": "As_Si(+1)", "Sommerfeld_factor_at_300_K": 1.0, "coefficient_at_300_K_cm³_per_s": 1.4e-14, "cross_section_cm²": {"150 K": 4.6e-22, "450 K": 5.6e-21}, "its_activation_energy_near_300_K_eV": 0.07}}, "agreement_between_methods": {"the_level_lies": {"in the gap's upper half": "HSE06, DD-r²SCAN, HISS and r²SCAN"}, "the_lower_barrier_on_the_curves_is": {"the electron's": "HSE06, HISS and r²SCAN"}, "the_electron's_capture_is": {"inverted": "HSE06, DD-r²SCAN, HISS and r²SCAN"}, "the_hole's_capture_is": {"inverted": "HSE06, DD-r²SCAN, HISS and r²SCAN"}, "range_of_λ_among_the_hybrids_as_percent_of_its_mean": 11}, "atoms_in_HSE06": {"orbital_that_takes_the_carrier": "By Löwdin's projections at x = 0.5 and one k-point, which can make like atoms differ, it has 38% on As1 (mostly s), 17% on N3 (mostly p), 16% on N2 (mostly p) and 6% on N1 (mostly p), and 2% on the half of the atoms that is furthest from the defect.", "bonds_and_near_distances_that_change_most_Å_from_+1_to_0": ["N2–N3 2.97 → 3.40", "N3–As1 1.774 → 1.929", "N2–As1 1.774 → 1.927", "N3–Si2 1.764 → 1.677", "Si1–N2 1.764 → 1.677", "N4–As1 1.774 → 1.850", "N1–As1 1.769 → 1.838"], "columns": "atom | place at x = 0, in Å from the defect's middle | move to x = 1, in Å | moments at x = 0 and 1, in μB | Bader charges likewise", "nearest_atoms": ["As1 | 0.00 0.00 0.00 | 0.05 0.12 0.00 | 0.00 0.29 | 2.52 1.95", "N1 | 1.41 -1.07 0.00 | 0.02 -0.02 0.00 | 0.00 0.06 | -2.04 -2.08", "N2 | -0.05 0.97 -1.49 | -0.06 0.05 -0.21 | 0.00 0.20 | -2.04 -2.08", "N3 | -0.05 0.97 1.49 | -0.06 0.05 0.21 | 0.00 0.20 | -2.04 -2.08", "N4 | -1.43 -1.05 0.00 | 0.03 0.01 0.00 | 0.00 0.02 | -2.07 -2.10", "Si1 | -0.01 -0.02 -2.95 | -0.02 0.00 -0.07 | 0.00 0.03 | 3.19 3.20", "Si2 | -0.01 -0.02 2.95 | -0.02 0.00 0.07 | 0.00 0.03 | 3.19 3.20"]}, "curves_in_HSE06": {"columns": "x | Q in u½Å | the cell's energy in eV above its own minimum, of As_Si(+1) | of As_Si(0). Brackets mark a point that the curve leaves out, as one charge's electrons are changing their state there or before it, and a dash one that wasn't obtained.", "points": ["-1.21 | -2.51 | 2.608 | –", "-0.90 | -1.87 | 1.409 | –", "-0.60 | -1.25 | 0.611 | (2.496)", "-0.30 | -0.63 | 0.151 | 1.796", "0.00 | 0.00 | 0.000 | 1.181", "0.25 | 0.52 | 0.096 | 0.713", "0.50 | 1.04 | 0.374 | 0.330", "0.75 | 1.56 | 0.813 | 0.084", "1.00 | 2.08 | 1.394 | 0.000", "1.32 | 2.75 | 2.324 | 0.140", "1.67 | 3.47 | 3.505 | 0.590", "2.05 | 4.25 | 4.915 | 1.382", "2.46 | 5.11 | (6.549) | 2.574"]}, "host_crystal": {"primitive_cell_Å": ["0.0000 0.0000 -2.9061", "3.8027 -6.5865 0.0000", "-7.6055 0.0000 0.0000"], "supercell_matrix": [[0, 2, 1], [0, 1, -1], [-4, -1, 0]], "nearest_image_Å": 13.2, "means_over_directions_in_r²SCAN": {"optical_permittivity": 4.02, "static_permittivity": 7.75, "mean_longitudinal_optical_phonon_meV": 130}, "masses_of_one_band_and_valley_in_HSE06": {"electron": {"density_of_states": 0.71, "harmonic_mean": 0.47}, "hole": {"density_of_states": 1.0, "harmonic_mean": 0.96}}}, "notes_on_the_results": {"notes_with_values_in_HSE06_unless_they_name_another_method": ["As_Si(0) is never the lowest charge (a negative U), by at least 0.53 eV: +1 and -1 are equal at 3.13 eV from the valence band's edge."]}, "run_times": ["HSE06 relaxation and search for lower electronic states in our DFT code, 3 runs (168 atoms): 15 to 17 s each on one H200.", "HSE06 in our DFT code: both charges' relaxations, the points of both curves, and the searches for lower electronic states (168 atoms): 110 s on one H200.", "HSE06 relaxation of the perfect supercell, and band edges in the primitive cell, in our DFT code (168 atoms): 27 s on one H200.", "HSE06 electron–phonon couplings with the band edges in our DFT code (168 atoms): 81 s on one H200.", "DD-r²SCAN in our DFT code: both charges' relaxations, the points of both curves, and the searches for lower electronic states (168 atoms): 138 s on one H200.", "DD-r²SCAN relaxation of the perfect supercell, and band edges in the primitive cell, in our DFT code (168 atoms): 17 s on one H200.", "HISS in our DFT code: both charges' relaxations, the points of both curves, and the searches for lower electronic states (168 atoms): 167 s on one H200.", "HISS relaxation of the perfect supercell, and band edges in the primitive cell, in our DFT code (168 atoms): 37 s on one H200.", "r²SCAN in our DFT code: both charges' relaxations, the points of both curves, and the searches for lower electronic states (168 atoms): 393 s on 32 vCPUs (Intel Xeon).", "r²SCAN relaxation of the perfect supercell, and band edges in the primitive cell, in our DFT code (168 atoms): 12 s on 32 vCPUs (AMD EPYC)."]}